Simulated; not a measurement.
{"formula": "YOF", "space_group": "R-3m", "property": "a dopant's or impurity's charge states, levels and formation energy", "of": {"defect": "interstitial P"}, "series": ["Guests between the atoms in YOF (R-3m)", "P between the atoms in different crystals"], "results": {"r²SCAN": {"method": {"name": "r²SCAN supercell at one k-point, searched from several starting structures in PBEsol, with more supplied afterwards, corrected for its size, and set against HSE06's band edges, with the energies of the states that are stable or nearly so from a larger supercell of 132 atoms", "program": "VASP 6.6.1 for the supercells and the alignment of the band edges, and our DFT code for the host's permittivities, gap in HSE06 and competing phases, with our own scripts for the search, the relaxations and the size correction", "known_error": "As it's run here, against 10 measured levels of interstitials (all in Si or Ge), this method was 0.08 eV off on average, or 7% of the gap (18% at worst), where guessing mid-gap is 27% off. Any that it didn't find in the gap (2) count as at its edge. That passed our mark. The tests of the method as it's run here weren't blind: the calculation, and our rules for which values count, were refined after results on those cases had been seen, though nothing was fitted to them. Formation energies were checked only for 8 interstitial 3d metals in Si, and were 0.43 eV (16%) from measured ones on average, and mostly too low.", "formation_energies": "They are VASP's, all lowered by 0.09 eV, which is our DFT code's difference from it on single points at a charge of +3, each with its own elements. That is because VASP's PAW files here are lighter."}, "values": {"host_band_gap_in_HSE06_eV": 6.64, "stable_charges": [5, 3, 1, -1, -3], "transition_levels": [{"charges": "+5/+3", "above_valence_band_eV": 2.67, "below_conduction_band_eV": 3.96}, {"charges": "+3/+1", "above_valence_band_eV": 3.48, "below_conduction_band_eV": 3.16}, {"charges": "+1/-1", "above_valence_band_eV": 3.95, "below_conduction_band_eV": 2.69}, {"charges": "-1/-3", "above_valence_band_eV": 4.39, "below_conduction_band_eV": 2.25}], "formation_energy_with_fermi_level_at_valence_band_top_eV": {"+5": -10.28, "+3": -4.93, "+2": -1.21, "+1": 2.02, "0": 6.65, "-1": 9.93, "-2": 15.02, "-3": 18.7}, "formation_energy_with_fermi_level_in_mid_gap_eV": 5.03, "growth_for_these_energies": {"favours_the_defect": "most", "chemical_potentials_from_elements_at_0_K_eV": {"P": 0.0}, "in_equilibrium_with": ["elemental P"]}}, "bader_charges": {"method": "Bader's partition of r²SCAN's density in our DFT code, on VASP's structures and spins, in units of e. They are usually much smaller than formal charges.", "by_the_cell's_charge": {"+5": {"guest": 3.89, "nearest_neighbours": [{"element": "O", "count": 4, "mean_charge": -1.56, "in_the_perfect_crystal": -1.44}]}, "+3": {"guest": 2.28, "nearest_neighbours": [{"element": "O", "count": 3, "mean_charge": -1.53, "in_the_perfect_crystal": -1.44}]}, "+1": {"guest": 0.92, "nearest_neighbours": [{"element": "O", "count": 2, "mean_charge": -1.49, "in_the_perfect_crystal": -1.44}]}, "−1": {"guest": -0.42, "nearest_neighbours": [{"element": "O", "count": 1, "mean_charge": -1.44, "in_the_perfect_crystal": -1.44}]}, "−3": {"guest": -1.72, "nearest_neighbours": [{"element": "Y", "count": 4, "mean_charge": 2.14, "in_the_perfect_crystal": 2.29}, {"element": "F", "count": 2, "mean_charge": -0.85, "in_the_perfect_crystal": -0.85}]}}}, "second_code": {"method": "Our DFT code repeated the stable states in r²SCAN as single points on VASP's structures and spins, with its own PAW files and its own energies of the elements. It then searched each for a lower electronic state, with the spin free and the atoms held. The structures, the band edges, any change in a larger supercell and any hydrogen-like estimate are taken from the first calculation, so those aren't checked.", "levels_above_valence_band": {"(+5/+3)": {"VASP_eV": 2.67, "dft_eV": 2.69, "difference_as_percent_of_the_gap": 0.2}, "(+3/+1)": {"VASP_eV": 3.48, "dft_eV": 3.49, "difference_as_percent_of_the_gap": 0.2}, "(+1/−1)": {"VASP_eV": 3.95, "dft_eV": 3.94, "difference_as_percent_of_the_gap": -0.3}, "(−1/−3)": {"VASP_eV": 4.39, "dft_eV": 4.37, "difference_as_percent_of_the_gap": -0.2}}, "formation_energy_from_the_elements_in_mid_gap": {"VASP_eV": 5.12, "dft_eV": 5.03, "difference_as_percent": -1.7}, "search_by_charge": {"+5": "It found no state more than 0.05 eV lower.", "+3": "It found no state more than 0.05 eV lower.", "+1": "It found no state more than 0.05 eV lower.", "−1": "It found no state more than 0.05 eV lower.", "−3": "It found no state more than 0.05 eV lower."}}, "g0w0": {"method": "Our DFT code ran G₀W₀ from r²SCAN, without spin–orbit coupling, on the host's own cell, with a k-mesh of 8×8×4, and on the defect's closed shells, with the supercell's 66 sites and one k-point. A closed shell's quasiparticle gives the level with the atoms held, and our own code corrects that for the cell's size, taking its charge as a point. VASP's energy of the relaxation that follows is added where an electron leaves, and subtracted where one arrives. A level that takes several electrons at once is the mean of its steps. These levels weren't converged in the cell's size or checked against measurements, and a d or f level can depend strongly on the functional from which G₀W₀ starts.", "host's_gap_eV": 7.62, "levels": {"(+5/+3)": {"r²SCAN's_level_as_percent_of_HSE06's_gap": 40, "G₀W₀'s_level_above_its_valence_band_eV": 3.05, "as_percent_of_its_gap": 40, "steps": [{"from_charge": 5, "to_charge": 4, "G₀W₀'s_level_with_the_atoms_held_eV": 5.4, "r²SCAN's_relaxation_energy_eV": 0.62, "change_in_a_larger_supercell_eV": -0.19}, {"from_charge": 3, "to_charge": 4, "G₀W₀'s_level_with_the_atoms_held_eV": -0.02, "r²SCAN's_relaxation_energy_eV": 1.87, "change_in_a_larger_supercell_eV": -0.34}]}, "(+3/+1)": {"r²SCAN's_level_as_percent_of_HSE06's_gap": 52, "G₀W₀'s_level_above_its_valence_band_eV": 4.02, "as_percent_of_its_gap": 53, "steps": [{"from_charge": 3, "to_charge": 2, "G₀W₀'s_level_with_the_atoms_held_eV": 6.49, "r²SCAN's_relaxation_energy_eV": 2.06, "change_in_a_larger_supercell_eV": -0.01}, {"from_charge": 1, "to_charge": 2, "G₀W₀'s_level_with_the_atoms_held_eV": 2.35, "r²SCAN's_relaxation_energy_eV": 1.27, "change_in_a_larger_supercell_eV": 0.01}]}, "(+1/−1)": {"r²SCAN's_level_as_percent_of_HSE06's_gap": 60, "G₀W₀'s_level_above_its_valence_band_eV": 4.51, "as_percent_of_its_gap": 59, "steps": [{"from_charge": 1, "to_charge": 0, "G₀W₀'s_level_with_the_atoms_held_eV": 6.91, "r²SCAN's_relaxation_energy_eV": 1.71, "change_in_a_larger_supercell_eV": 0.08}, {"from_charge": -1, "to_charge": 0, "G₀W₀'s_level_with_the_atoms_held_eV": 2.57, "r²SCAN's_relaxation_energy_eV": 1.15}]}, "(−1/−3)": {"r²SCAN's_level_as_percent_of_HSE06's_gap": 66, "G₀W₀'s_level_above_its_valence_band_eV": 4.95, "as_percent_of_its_gap": 65, "steps": [{"from_charge": -1, "to_charge": -2, "G₀W₀'s_level_with_the_atoms_held_eV": 7.33, "r²SCAN's_relaxation_energy_eV": 1.52, "doubt": "Relaxed from its copy nearest the initial structure, the final state lies 0.06 eV lower in this supercell, so the relaxation energy is unsure by at least that difference.", "change_in_a_larger_supercell_eV": -0.06}, {"from_charge": -3, "to_charge": -2, "G₀W₀'s_level_with_the_atoms_held_eV": 3.19, "r²SCAN's_relaxation_energy_eV": 0.78, "change_in_a_larger_supercell_eV": 0.19}]}}}}, "HSE06": {"method": {"name": "HSE06 supercell at one k-point, with the atoms relaxed from where r²SCAN left them after a search in PBEsol, and from the structures that were supplied afterwards, and corrected for its size, with r²SCAN's changes of energy in a larger supercell of 132 atoms", "program": "Our DFT code, after the semilocal runs in VASP 6.6.1, with our own scripts for the search, the relaxations and the size correction", "known_error": "As it's run here, against 9 measured levels of interstitials (all in Si or Ge), this method was 0.13 eV off on average, or 12% of the gap (28% at worst), where guessing mid-gap is 26% off. Any that it didn't find in the gap (2) count as at its edge. That missed our pass mark, since it lacked over a fifth of the levels. It gave no value for 1 more. The tests of the method as it's run here weren't blind: the calculation, and our rules for which values count, were refined after results on those cases had been seen, though nothing was fitted to them."}, "values": {"host_band_gap_eV": 6.64, "stable_charges": [5, 3, 1, -1, -3], "transition_levels": [{"charges": "+5/+3", "above_valence_band_eV": 2.78, "below_conduction_band_eV": 3.86}, {"charges": "+3/+1", "above_valence_band_eV": 3.6, "below_conduction_band_eV": 3.04}, {"charges": "+1/-1", "above_valence_band_eV": 4.01, "below_conduction_band_eV": 2.63}, {"charges": "-1/-3", "above_valence_band_eV": 4.49, "below_conduction_band_eV": 2.15}]}}, "DD-RSH-CAM": {"method": {"name": "DD-RSH-CAM supercell at one k-point, with the atoms relaxed from where r²SCAN left them after a search in PBEsol, and from the structures that were supplied afterwards, and corrected for its size, with r²SCAN's changes of energy in a larger supercell of 132 atoms", "program": "Our DFT code, after the semilocal runs in VASP 6.6.1, with our own scripts for the search, the relaxations and the size correction", "known_error": "As it's run here, against 9 measured levels of interstitials (all in Si or Ge), this method was 0.23 eV off on average, or 20% of the gap (54% at worst), and mostly too high, where guessing mid-gap is 26% off. Any that it didn't find in the gap (2) count as at its edge. That missed our pass mark, since it lacked over a fifth of the levels. It gave no value for 1 more. The tests of the method as it's run here weren't blind: the calculation, and our rules for which values count, were refined after results on those cases had been seen, though nothing was fitted to them."}, "values": {"host_band_gap_eV": 8.52, "stable_charges": [5, 3, 1, -1, -3], "transition_levels": [{"charges": "+5/+3", "above_valence_band_eV": 4.19, "below_conduction_band_eV": 4.33}, {"charges": "+3/+1", "above_valence_band_eV": 4.99, "below_conduction_band_eV": 3.53}, {"charges": "+1/-1", "above_valence_band_eV": 5.16, "below_conduction_band_eV": 3.36}, {"charges": "-1/-3", "above_valence_band_eV": 5.7, "below_conduction_band_eV": 2.82}]}}}, "formation_energy_from_the_elements_in_mid_gap": {"about": "The guest comes from its element at 0 K, and any atom that it replaces returns to its own, so no compound limits their chemical potentials. The Fermi level is in the middle of HSE06's gap, and each method has its own lowest charge there. The elements have r²SCAN's structures and magnetic orders in each method, but for weak moments and moves worth under 0.05 eV, and any change that r²SCAN found in a larger supercell is added in each. Unless it's noted otherwise, the r²SCAN and rev-vdW-DF2 values are VASP's, shifted by our DFT code's difference from it on single points in r²SCAN. The HSE06 value comes from the same code and supercells as its levels, with no dispersion forces. The rev-vdW-DF2 value comes from single points in VASP on r²SCAN's structures and spins, at each charge within 0.5 eV of the lowest in r²SCAN. HSE06's and rev-vdW-DF2's formation energies haven't been checked against measurements. The charge in mid-gap is +3 in r²SCAN, +3 in HSE06, +1 in rev-vdW-DF2.", "r²SCAN": {"program": "VASP, shifted towards our DFT code", "charge": 3, "energy_eV": 5.03}, "HSE06": {"program": "our DFT code", "charge": 3, "energy_eV": 4.66, "by_charge_with_fermi_level_at_valence_band_top_eV": {"+5": -10.86, "+3": -5.29, "+1": 1.91, "−1": 9.92, "−3": 18.9}}, "rev-vdW-DF2": {"program": "VASP, shifted towards our DFT code", "charge": 1, "energy_eV": 5.16}, "agreement": {"on_the_sign": "they agree", "spread_eV": 0.5, "spread_as_percent_of_the_mean_size": 10}}, "explaining_quantities": {"about": "These are for the first supercell, and the charges that came out stable, except those whose energy is only an estimate. Each functional relaxes from the last one's structure, and stops once it's predicted to gain under 8 meV more (16 in r²SCAN, after its first step), so distances may be a few hundredths of an Å off its own minimum, or still the last one's. One k-point can split bonds that should be equal, by as much as 6% for a soft centre in a narrow gap, and so a splitting of that size doesn't show a real distortion. A guest's move off its site may be false too. Orbitals are Kohn–Sham ones at the supercell's one k-point, which misses the band edges, and count from that functional's own valence-band top with no correction for the cell's charge, so they aren't transition levels. The nearest atoms needn't all be bonded.", "host_band_edges_on_r²SCAN's_structure_with_the_mean_potentials_aligned": {"r²SCAN": {"valence_band_top_eV": 0.0, "conduction_band_bottom_eV": 5.5}, "HSE06": {"valence_band_top_eV": -0.74, "conduction_band_bottom_eV": 5.89}}, "host_static_permittivity_in_r²SCAN_principal_values": [11.8, 12.6, 12.6], "r²SCAN": {"moments_and_shares": "within VASP's atomic spheres", "by_charge": {"+5": {"no_atom_moved_in_this_functional": true, "nearest_atoms_Å": {"O": [1.53, 1.54, 1.54, 1.57]}, "largest_move_of_a_host_atom_Å": 2.56, "the_cell's_moment_μB": 0, "highest_filled_orbital": {"eV": 0.02, "percent_on_the_guest": 0}, "lowest_empty_orbital": {"eV": 4.61, "percent_on_the_guest": 0}}, "+3": {"nearest_atoms_Å": {"O": [1.6, 1.62, 1.63], "Y": [2.7]}, "largest_move_of_a_host_atom_Å": 0.72, "the_cell's_moment_μB": 0, "highest_filled_orbital": {"eV": 0.83, "percent_on_the_guest": 28}, "lowest_empty_orbital": {"eV": 5.19, "percent_on_the_guest": 13}}, "+1": {"nearest_atoms_Å": {"O": [1.69, 1.69], "Y": [2.48, 2.49]}, "largest_move_of_a_host_atom_Å": 0.38, "the_cell's_moment_μB": 0, "highest_filled_orbital": {"eV": 2.42, "percent_on_the_guest": 32}, "lowest_empty_orbital": {"eV": 5.09, "percent_on_the_guest": 10}}, "-1": {"nearest_atoms_Å": {"O": [1.7], "Y": [2.5, 2.55, 2.56]}, "largest_move_of_a_host_atom_Å": 1.53, "the_cell's_moment_μB": 0, "highest_filled_orbital": {"eV": 2.06, "percent_on_the_guest": 37}, "lowest_empty_orbital": {"eV": 4.96, "percent_on_the_guest": 10}}, "-3": {"nearest_atoms_Å": {"Y": [2.48, 2.51, 2.58, 2.71], "F": [2.94, 2.96]}, "largest_move_of_a_host_atom_Å": 3.78, "the_cell's_moment_μB": 0, "highest_filled_orbital": {"eV": 2.01, "percent_on_the_guest": 43}, "lowest_empty_orbital": {"eV": 5.42, "percent_on_the_guest": 1}}}}, "HSE06": {"moments_and_shares": "Hirshfeld's and Voronoi's, in our DFT code", "by_charge": {"+5": {"nearest_atoms_Å": {"O": [1.53, 1.54, 1.54, 1.57]}, "largest_move_of_a_host_atom_Å": 2.55, "the_cell's_moment_μB": 0, "highest_filled_orbital": {"eV": -0.01, "percent_on_the_guest": 0}, "lowest_empty_orbital": {"eV": 5.83, "percent_on_the_guest": 0}}, "+3": {"nearest_atoms_Å": {"O": [1.6, 1.62, 1.62], "Y": [2.69]}, "largest_move_of_a_host_atom_Å": 0.71, "the_cell's_moment_μB": 0, "highest_filled_orbital": {"eV": 1.03, "percent_on_the_guest": 37}, "lowest_empty_orbital": {"eV": 6.35, "percent_on_the_guest": 24}}, "+1": {"nearest_atoms_Å": {"O": [1.68, 1.68], "Y": [2.5, 2.5]}, "largest_move_of_a_host_atom_Å": 0.4, "the_cell's_moment_μB": 0, "highest_filled_orbital": {"eV": 2.84, "percent_on_the_guest": 42}, "lowest_empty_orbital": {"eV": 6.33, "percent_on_the_guest": 20}}, "-1": {"nearest_atoms_Å": {"O": [1.7], "Y": [2.51, 2.53, 2.56]}, "largest_move_of_a_host_atom_Å": 1.52, "the_cell's_moment_μB": 0, "highest_filled_orbital": {"eV": 2.33, "percent_on_the_guest": 52}, "lowest_empty_orbital": {"eV": 6.1, "percent_on_the_guest": 26}}, "-3": {"nearest_atoms_Å": {"Y": [2.5, 2.52, 2.58, 2.69], "F": [2.95, 2.96]}, "largest_move_of_a_host_atom_Å": 3.8, "the_cell's_moment_μB": 0, "highest_filled_orbital": {"eV": 2.38, "percent_on_the_guest": 60}, "lowest_empty_orbital": {"eV": 6.5, "percent_on_the_guest": 5}}}}, "DD-RSH-CAM": {"moments_and_shares": "Hirshfeld's and Voronoi's, in our DFT code", "by_charge": {"+5": {"nearest_atoms_Å": {"O": [1.51, 1.52, 1.52, 1.55]}, "largest_move_of_a_host_atom_Å": 2.53, "the_cell's_moment_μB": 0, "highest_filled_orbital": {"eV": -0.02, "percent_on_the_guest": 0}, "lowest_empty_orbital": {"eV": 7.75, "percent_on_the_guest": 0}}, "+3": {"nearest_atoms_Å": {"O": [1.58, 1.59, 1.59], "Y": [2.69]}, "largest_move_of_a_host_atom_Å": 0.72, "the_cell's_moment_μB": 0, "highest_filled_orbital": {"eV": 1.44, "percent_on_the_guest": 41}, "lowest_empty_orbital": {"eV": 8.41, "percent_on_the_guest": 20}}, "+1": {"nearest_atoms_Å": {"O": [1.66, 1.66], "Y": [2.5, 2.5]}, "largest_move_of_a_host_atom_Å": 0.41, "the_cell's_moment_μB": 0, "highest_filled_orbital": {"eV": 3.37, "percent_on_the_guest": 44}, "lowest_empty_orbital": {"eV": 8.3, "percent_on_the_guest": 19}}, "-1": {"nearest_atoms_Å": {"O": [1.68], "Y": [2.5, 2.55, 2.57]}, "largest_move_of_a_host_atom_Å": 1.49, "the_cell's_moment_μB": 0, "highest_filled_orbital": {"eV": 2.84, "percent_on_the_guest": 55}, "lowest_empty_orbital": {"eV": 8.05, "percent_on_the_guest": 24}}, "-3": {"nearest_atoms_Å": {"Y": [2.5, 2.52, 2.59, 2.71], "F": [2.97, 2.98]}, "largest_move_of_a_host_atom_Å": 3.8, "the_cell's_moment_μB": 0, "highest_filled_orbital": {"eV": 2.85, "percent_on_the_guest": 62}, "lowest_empty_orbital": {"eV": 8.37, "percent_on_the_guest": 6}}}}}, "structure": {"host": {"relaxed_in": "r²SCAN", "relaxed_by": "our DFT code", "cell": {"a": 3.796, "c": 18.899}, "sites": [["Y", "6c", 0, 0, 0.2415], ["O", "6c", 0, 0, 0.1213], ["F", "6c", 0, 0, 0.3695]], "starting_structure": "a measured one from the Crystallography Open Database"}, "defect_in_r²SCAN": {"supercell_vectors_Å": [[7.592, -6.575, 0.0], [-7.592, -2.192, 6.3], [-1.898, -7.671, -6.3]], "the_16_nearest_atoms_from_the_guest_by_charge_Å": {"+5": [["O", -0.02, 1.49, -0.34], ["O", 1.25, -0.8, -0.39], ["O", -1.3, -0.74, -0.38], ["O", -0.07, -0.06, 1.57], ["Y", -0.18, 2.24, 2.07], ["Y", 1.86, -1.18, 2.15], ["F", 1.95, 1.2, -2.13], ["Y", -2.13, -1.19, 2.05], ["Y", -1.89, -1.07, -2.52], ["F", -0.14, -0.09, -3.36], ["F", -2.37, 1.06, -2.15], ["F", -0.34, -2.57, -2.18], ["F", 1.79, 1.05, 2.99], ["Y", 3.57, 0.04, -1.02], ["F", -2.04, 1.08, 2.94], ["O", 3.54, -0.13, 1.23]], "+3": [["O", 0.0, 1.22, 1.05], ["O", -1.36, 0.42, -0.77], ["O", 1.32, 0.44, -0.83], ["Y", -0.07, 1.86, -1.95], ["F", -0.07, -0.86, -2.58], ["Y", -2.14, 0.24, 1.74], ["Y", 2.07, 0.26, 1.81], ["F", -0.07, -0.81, 2.66], ["O", 2.01, -1.77, 0.92], ["O", -2.05, -1.8, 0.88], ["Y", 1.82, -1.95, -1.42], ["Y", -1.93, -1.97, -1.41], ["O", -0.03, -2.99, -0.81], ["Y", -0.05, -2.86, 1.45], ["O", -0.09, 3.64, -0.84], ["Y", -0.06, 3.65, 1.45]], "+1": [["O", -0.34, -1.48, -0.74], ["O", 1.48, -0.41, 0.71], ["Y", 1.77, -0.39, -1.69], ["Y", -0.54, -1.74, 1.7], ["O", -2.43, -0.6, 0.84], ["O", 1.74, 1.85, -0.91], ["F", -0.34, 0.51, 2.66], ["F", -0.33, 0.57, -2.66], ["Y", 1.66, 1.87, 1.44], ["Y", -2.43, -0.49, -1.51], ["O", -0.3, 2.77, 0.89], ["O", -2.28, 1.65, -0.9], ["Y", -2.2, 1.6, 1.38], ["Y", -0.29, 2.71, -1.42], ["F", 1.52, -2.6, 2.39], ["F", 1.51, -2.61, -2.45]], "-1": [["O", 1.32, -0.63, 0.88], ["Y", 0.11, -2.5, 0.07], ["Y", 2.12, 1.41, 0.09], ["Y", -2.23, 1.27, 0.1], ["Y", 0.05, 0.03, 2.77], ["F", -2.42, -0.79, -1.19], ["F", 0.39, 2.58, -1.15], ["F", 1.91, -1.79, -1.3], ["F", -0.32, -2.25, -2.26], ["F", 2.15, 0.95, -2.19], ["O", -0.05, -2.21, 2.35], ["F", -1.87, 1.4, -2.25], ["O", -1.96, 1.18, 2.33], ["O", 1.93, 1.31, 2.39], ["O", -1.93, -3.27, 0.54], ["O", 0.0, 0.05, -3.9]], "-3": [["Y", 2.17, 1.21, -0.02], ["Y", -2.23, 1.14, -0.2], ["Y", -0.03, -2.58, -0.08], ["Y", -0.05, -0.15, 2.7], ["F", -2.02, -1.77, -1.21], ["F", 1.94, -1.86, -1.24], ["O", 1.92, 0.97, 2.28], ["O", -0.04, -2.31, 2.13], ["O", -2.01, 0.9, 2.29], ["F", 1.15, 2.64, -1.51], ["F", 2.25, 0.6, -2.29], ["O", -2.09, 0.71, -2.48], ["F", -1.27, 2.8, -1.49], ["F", -0.04, -2.45, -2.53], ["Y", -0.15, 1.87, -3.25], ["O", 3.77, -0.18, 0.49]]}}}, "notes": {"on all the methods": ["Charges from +5 to −3 were calculated, in a supercell of 66 atoms whose images lie 10.0 Å apart. There, at one mean-value k-point, away from Γ, VASP relaxed 140 defect structures with PBEsol, and then, with r²SCAN, the best at each charge that the defect held. A relaxation stops, often at its first step in the second functional, once it is predicted to gain under 4 meV more in the first or 8 meV in the second (16 after its first step), and that gain is counted. One that runs out of steps may have up to 50 meV left. The size correction (after Kumagai and Oba) uses a static permittivity of 11.8 to 12.6 by axis. Of the structures in PBEsol, 84 began from random places, at charges of +5, +3, +2, +1, −1, −2 and −3, and three of these came to no usable end. Where PBEsol left other forms near the best there, the lowest few were relaxed in r²SCAN too. Last, 18 in PBEsol began from the best structure of a nearby charge, which led to a lower state at a charge of +5. That stage, with its finds carried to nearby charges, lowered the first supercell's own state by 1.32 eV at +5, 0.19 eV at 0, 0.31 eV at −2 and 0.51 eV at −3. Since the first supercell's size can decide between close structures, one more of them, at a charge of +5, was relaxed in r²SCAN in a larger one too. No clearly lower state came of that. After all that, three more structures were supplied, since other runs of ours suggested a lower state or a further stable charge. At +5, +4 and −3 there were three that we had reached by relaxations, at this charge or others, from a structure that our searches by DFT had found for another guest in this crystal. Each was relaxed in r²SCAN in the first supercell and, if it was sound there, in the larger one, which decides. That lowered r²SCAN's own state by 0.94 eV at +5, 0.27 eV at +4 and 0.54 eV at −3. Each form that we had reached so was also tried in PBEsol at any nearby charge where it seemed promising, and only the best were supplied.", "But for what was supplied, only its likeliest places and some random ones were calculated, so a lower one may have been missed.", "A guest that takes a host atom's site, and leaves that atom between the others, can count as this defect too, but the search often misses such forms. The values aren't compared with those of the two as separate defects, which may cost less.", "At a charge of −3 it has in effect taken one O's site in the first supercell, so the atom without a site is the host's.", "At a charge of +5 it has pushed one Y so far that it may have taken that atom's site, and left that atom as the interstitial. The two may then cost less apart.", "Only the nearest neighbours are listed, so longer bonds may be left out.", "Every value leaves out spin–orbit coupling, which in r²SCAN hardly changes the host's gap.", "The host was relaxed with its symmetry kept. On a coarser k-mesh that both codes took, VASP's gap with the supercell's PAW files differs from our DFT code's in HSE06 by −0.002 eV (+0.0%), and in DD-RSH-CAM by +0.013 eV (+0.2%).", "DD-RSH-CAM's share of exact exchange comes from the electronic permittivity in r²SCAN, and wasn't made self-consistent. Fitted to the screening in the random-phase approximation on r²SCAN's bands, its inverse range is 1.47 Å⁻¹.", "The search can still miss a lower structure. In 91 settled defects of a random sample, twelve further random starting structures at each charge that they held lowered the least energy at some Fermi level by over 0.1 eV in 11, in r²SCAN's first supercell. The median of those falls was 0.4 eV (17% of the gap), and the largest 1.9 eV. Counting unstable charges too, 27 of 424 states fell by over 0.1 eV. This record's values include no such further random structures.", "At a charge of 0 and −2, the search's last stage replaced its earlier state, for a gain of under 0.5 eV. That earlier state could still be the lower in a larger supercell or a hybrid.", "To scale any error here, 0.1 eV is 1.5% of this crystal's gap in HSE06. The tests and other runs of ours that the methods' notes cite mostly used earlier builds of the programs."], "on r²SCAN": ["Aligned by the mean electrostatic potential, HSE06's valence-band top lies 0.74 eV below r²SCAN's, and its conduction-band bottom 0.39 eV above r²SCAN's, whose gap is 5.50 eV with the supercell's settings. Unless it is said below, a deep level stays put while those edges move, so its depth changes by that edge's shift.", "With r²SCAN, VASP also relaxed the states that are stable or nearly so in a larger supercell, of 132 atoms whose images lie 12.8 Å apart, and corrected them likewise. That changed their energies by +0.44 eV at +5, +0.25 eV at +4, −0.09 eV at +3, −0.11 eV at +2, −0.10 eV at +1, −0.02 eV at 0, −0.02 eV at −1, −0.08 eV at −2 and +0.11 eV at −3. The results include those changes, while the structures and the relaxation that follows a capture are the first cell's. Any other charge takes the change of the nearest one that was repeated. Counting from the valence-band top, the first cell alone gave (+5/+3) at 2.94 eV; (+3/+1) at 3.48 eV; (+1/−1) at 3.91 eV; (−1/−3) at 4.32 eV. A still larger cell might move (+5/+3) by up to as much again, either way.", "The level (+5/+3) takes more than one electron at once (negative U), and there the charge +4 lies 1.33 eV higher. The level (+3/+1) takes more than one electron at once (negative U), and there the charge +2 lies 0.24 eV higher. The level (+1/−1) takes more than one electron at once (negative U), and there the charge 0 lies 0.68 eV higher. The level (−1/−3) takes more than one electron at once (negative U), and there the charge −2 lies 0.70 eV higher.", "At a charge of −3, it has 4 Y at 2.48 to 2.71 Å and 2 F at 2.95 Å, and one O atom has moved 3.8 Å away from it. At a charge of −1, it has 1 O at 1.70 Å, and one O atom has moved 1.5 Å away from it. At a charge of +1, it has 2 O at 1.69 Å. At a charge of +3, it has 3 O at 1.62 Å, and one Y atom has moved 0.7 Å away from it. At a charge of +5, it has 4 O at 1.53 to 1.57 Å, and one Y atom has moved 2.6 Å away from it.", "Of that relaxation, 0.47 eV is the correction for the cell's size, mostly for the ions' polarisation beyond it. The motion and its forces are only those within the cell. By the forces that set off that motion, the phonons' mean energy is 65 meV, and so the Huang–Rhys factor is 17. That makes the band 0.63 eV wide at half its height in the cold, and 0.68 eV at 300 K. The two states' parabolas cross 1.2 eV up, which is the classical barrier to capture without light. Any error in HSE06's gap passes into these energies. That isn't among the levels above, since the state at a charge of +2 misses being stable by 0.24 eV where it comes nearest. In that state, with one unpaired electron and 37% of the atoms' spin on one P, it has 2 O at 1.63 Å. Stiff modes rule the phonons' mean energy, so the Huang–Rhys factor is a lower bound. The electron is taken from its band's edge, though by this method it first traps itself in this crystal, by perhaps 0.66 eV, which would lower the zero-phonon line by as much. In our tests of an earlier version of this method in GaN, emission peaks were 0.15 to 0.9 eV too low, or 4 to 26% of its gap.", "At a charge of +5 the correction for the cell's size is 4.1 eV. It takes the charge as a point, and hasn't been tested here at so high a charge, so what rests on that state is less sure than usual.", "With the Fermi level at the valence-band top, the formation energy is −6.27 eV at a charge of +4. By these runs that charge is never stable.", "With the Fermi level less than 2.06 eV above the valence-band top, or less than 0.41 eV below the conduction-band bottom, its energy is below zero, so it would form until it had pushed the Fermi level back.", "The size correction reaches 4.1 eV in the first supercell, so the energy at a charge of +5 and +3 is less sure. HSE06 often makes so wide a gap too narrow, by a few tenths of an eV or, in the widest, by over 2 eV, so levels may lie further from one edge or both than is given, and one just inside the true gap may be missed. The edges' error also passes into the formation energies of charged states, and of those with a shallow or localised carrier.", "The chemical potentials rest on energies at 0 K in r²SCAN, by our DFT code, of the elements, the host and any competing phases, each relaxed within its symmetry and searched for lower magnetic states in small cells. Those phases were picked from lists of known and predicted crystals by earlier calculations and learned potentials' estimates, so one may have been missed. Unmeasured cells that seem to be only the host with a little of the guest weren't counted."], "on HSE06": ["Our DFT code then relaxed the perfect cell and twelve of the defect's structures in HSE06, on the same lattice. The perfect cell's atoms moved by up to 0.01 Å, which gained 0.02 eV, and the defect's structures were given the same moves beforehand. The valence-band top and the gap of 6.64 eV are HSE06's by our DFT code for the crystal's own cell, whose atoms were relaxed likewise, but on a k-mesh and with its symmetry kept. That hardly changed the gap.", "At each structure's end our DFT code searched for a lower electronic state, with the net spin free. The atoms were held in that search, so it can miss a state that is lower only once they have moved. For the states that count it found none more than 0.03 eV lower.", "Last, this hybrid relaxed the defect straight from each supplied structure. At +5, +4 and −3 that gave the state that counts, whose gain on relaxing is from there.", "With r²SCAN, VASP also relaxed the states that are stable or nearly so in a larger supercell, of 132 atoms whose images lie 12.8 Å apart, and corrected them likewise. That changed their energies by +0.44 eV at +5, +0.25 eV at +4, −0.09 eV at +3, −0.11 eV at +2, −0.10 eV at +1, −0.02 eV at 0, −0.02 eV at −1, −0.08 eV at −2 and +0.11 eV at −3. HSE06 wasn't run in that cell, and its energies at those charges are given the same changes. A still larger cell might move a level by up to as much again, either way. Any other charge takes the change of the nearest one that was repeated.", "As the Fermi level rises through the gap, the defect's charge goes from +5 to +3, then +1, then −1, then −3. (+5/+3) lies 2.78 eV above the valence-band top and 3.86 eV below the conduction-band bottom. It takes more than one electron at once (negative U), and there the charge +4 lies 1.28 eV higher. (+3/+1) lies 3.60 eV above the valence-band top and 3.04 eV below the conduction-band bottom. It takes more than one electron at once (negative U), and there the charge +2 lies 0.40 eV higher. (+1/−1) lies 4.01 eV above the valence-band top and 2.63 eV below the conduction-band bottom. It takes more than one electron at once (negative U), and there the charge 0 lies 0.86 eV higher. (−1/−3) lies 4.49 eV above the valence-band top and 2.15 eV below the conduction-band bottom. It takes more than one electron at once (negative U), and there the charge −2 lies 0.90 eV higher.", "Counting from the valence-band top, the study from r²SCAN's energies, in the same gap, has (+5/+3) at 2.67 eV; (+3/+1) at 3.47 eV; (+1/−1) at 3.95 eV; (−1/−3) at 4.39 eV.", "At a charge of −3, it has 4 Y at 2.50 to 2.69 Å and 2 F at 2.95 Å, and one O atom has moved 3.8 Å away from it. At a charge of −1, it has 1 O at 1.70 Å, and one O atom has moved 1.5 Å away from it. At a charge of +1, it has 2 O at 1.68 Å. At a charge of +3, it has 3 O at 1.61 Å, and one Y atom has moved 0.7 Å away from it. At a charge of +5, it has 4 O at 1.53 to 1.57 Å, and one Y atom has moved 2.6 Å away from it.", "The defect's own relaxation in HSE06 gained 0.02 eV at +5, 0.03 eV at +4, 0.02 eV at +3, 0.02 eV at +2, 0.02 eV at +1, 0.01 eV at 0, 0.01 eV at −1, 0.01 eV at −2 and 0.02 eV at −3.", "The following capture's numbers are only for information, and aren't settled, since one of its two states isn't counted as stable. At a charge of +2 the defect can capture an electron from the conduction-band bottom, which frees 3.43 eV. The atoms then move, by 2.1 amu^½ Å in mass-weighted distance, and give 1.25 eV to phonons, so the emission peaks at 2.19 eV. Of that relaxation, 0.47 eV is the correction for the cell's size, mostly for the ions' polarisation beyond it. The motion and its forces are only those within the cell. By the forces that set off that motion, the phonons' mean energy is 66 meV, and so the Huang–Rhys factor is 19. That makes the band 0.68 eV wide at half its height in the cold, and 0.73 eV at 300 K. The two states' parabolas cross 0.96 eV up, which is the classical barrier to capture without light. Any error in HSE06's gap passes into these energies. This capture is at the level (+2/+1), 3.20 eV above the valence-band top and 3.43 eV below the conduction-band bottom. That isn't among the levels above, since the state at a charge of +2 misses being stable by 0.40 eV where it comes nearest. In that state, with one unpaired electron and 41% of the atoms' spin on one P, it has 2 O at 1.62 Å.", "At a charge of +5 the correction for the cell's size is 2.9 eV. It takes the charge as a point, and hasn't been tested here at so high a charge, so what rests on that state is less sure than usual.", "HSE06 often makes so wide a gap too narrow, by a few tenths of an eV or, in the widest, by over 2 eV, so levels may lie further from one edge or both than is given, and one just inside the true gap may be missed."], "on DD-RSH-CAM": ["Our DFT code then relaxed the perfect cell and twelve of the defect's structures in DD-RSH-CAM, on the same lattice. The perfect cell's atoms moved by up to 0.01 Å, which gained 0.02 eV, and the defect's structures were given the same moves beforehand. The valence-band top and the gap of 8.52 eV are DD-RSH-CAM's by our DFT code for the crystal's own cell, whose atoms were relaxed likewise, but on a k-mesh and with its symmetry kept. That hardly changed the gap. DD-RSH-CAM's share of exact exchange falls from 100% at short range to 31% at long range, which is the inverse of the crystal's electronic permittivity, and is half way between at 0.3 Å.", "At each structure's end our DFT code searched for a lower electronic state, with the net spin free. The atoms were held in that search, so it can miss a state that is lower only once they have moved. For the states that count it found none more than 0.03 eV lower.", "Last, this hybrid relaxed the defect straight from each supplied structure. At +5, +4 and −3 that gave the state that counts, whose gain on relaxing is from there.", "With r²SCAN, VASP also relaxed the states that are stable or nearly so in a larger supercell, of 132 atoms whose images lie 12.8 Å apart, and corrected them likewise. That changed their energies by +0.44 eV at +5, +0.25 eV at +4, −0.09 eV at +3, −0.11 eV at +2, −0.10 eV at +1, −0.02 eV at 0, −0.02 eV at −1, −0.08 eV at −2 and +0.11 eV at −3. DD-RSH-CAM wasn't run in that cell, and its energies at those charges are given the same changes. A still larger cell might move a level by up to as much again, either way. Any other charge takes the change of the nearest one that was repeated.", "As the Fermi level rises through the gap, the defect's charge goes from +5 to +3, then +1, then −1, then −3. (+5/+3) lies 4.19 eV above the valence-band top and 4.33 eV below the conduction-band bottom. It takes more than one electron at once (negative U), and there the charge +4 lies 1.22 eV higher. (+3/+1) lies 4.99 eV above the valence-band top and 3.53 eV below the conduction-band bottom. It takes more than one electron at once (negative U), and there the charge +2 lies 0.52 eV higher. (+1/−1) lies 5.16 eV above the valence-band top and 3.36 eV below the conduction-band bottom. It takes more than one electron at once (negative U), and there the charge 0 lies 0.93 eV higher. (−1/−3) lies 5.70 eV above the valence-band top and 2.82 eV below the conduction-band bottom. It takes more than one electron at once (negative U), and there the charge −2 lies 0.95 eV higher.", "Counting from the valence-band top, the study from r²SCAN's energies, in HSE06's gap of 6.6 eV, has (+5/+3) at 2.67 eV; (+3/+1) at 3.47 eV; (+1/−1) at 3.95 eV; (−1/−3) at 4.39 eV. That puts (+5/+3) 3.96 eV, (+3/+1) 3.16 eV, (+1/−1) 2.69 eV and (−1/−3) 2.25 eV below HSE06's conduction-band bottom.", "At a charge of −3, it has 4 Y at 2.50 to 2.71 Å and 2 F at 2.98 Å, and one O atom has moved 3.8 Å away from it. At a charge of −1, it has 1 O at 1.68 Å, and one O atom has moved 1.5 Å away from it. At a charge of +1, it has 2 O at 1.66 Å. At a charge of +3, it has 3 O at 1.59 Å, and one Y atom has moved 0.7 Å away from it. At a charge of +5, it has 4 O at 1.51 to 1.55 Å, and one Y atom has moved 2.5 Å away from it.", "The defect's own relaxation in DD-RSH-CAM gained 0.11 eV at +5, 0.09 eV at +4, 0.10 eV at +3, 0.09 eV at +2, 0.07 eV at +1, 0.05 eV at 0, 0.04 eV at −1, 0.03 eV at −2 and 0.06 eV at −3.", "At a charge of +5 the correction for the cell's size is 2.9 eV. It takes the charge as a point, and hasn't been tested here at so high a charge, so what rests on that state is less sure than usual.", "In our tests on oxides of Zn, Cd or main-group metals, DD-RSH-CAM's gap was usually wider than the measured one, in nine of them by 0.7 eV on average. So this gap may be too wide, and levels may lie nearer one edge or both than is given."]}, "run_times": ["HSE06 single point, with a search for lower states, in our DFT code, 2 runs (66 to 67 atoms): 225 to 251 s each on 8 vCPUs (AMD EPYC, Intel Xeon).", "HSE06 relaxation, with a search for lower states, in our DFT code, 10 runs (66 to 67 atoms): 174 to 1,039 s each on 8 vCPUs (AMD EPYC, Intel Xeon).", "HSE06 band edges of the host in our DFT code (6 atoms): 12 s on 16 vCPUs (AMD EPYC).", "HSE06 relaxation of the host's own cell in our DFT code (6 atoms): 43 s on 8 vCPUs (AMD EPYC).", "HSE06 band edges of the host in our DFT code (6 atoms): 22 s on 8 vCPUs (AMD EPYC).", "DD-RSH-CAM single point, with a search for lower states, in our DFT code (66 atoms): 415 s on 8 vCPUs (AMD EPYC).", "DD-RSH-CAM relaxation, with a search for lower states, in our DFT code, 10 runs (66 to 67 atoms): 368 to 4,204 s each on 8 vCPUs (AMD EPYC, Intel Xeon).", "DD-RSH-CAM band edges of the host in our DFT code (6 atoms): 27 s on 16 vCPUs (AMD EPYC).", "DD-RSH-CAM relaxation of the host's own cell in our DFT code (6 atoms): 59 s on 8 vCPUs (AMD EPYC).", "DD-RSH-CAM band edges of the host in our DFT code (6 atoms): 104 s on 8 vCPUs (Intel Xeon).", "HSE06 relaxation, with a search for lower states, in our DFT code, 3 runs (67 atoms): 16 to 22 s each on one H100.", "DD-RSH-CAM relaxation, with a search for lower states, in our DFT code, 3 runs (67 atoms): 27 to 37 s each on one H100.", "HSE06 single point of a reference in our DFT code (4 atoms): 20 s on 8 vCPUs (AMD EPYC).", "r²SCAN single point, with a search for lower states, in our DFT code, 6 runs (66 to 67 atoms): 31 to 92 s each on 8 vCPUs (AMD EPYC, AMD EPYC 9755, Intel Xeon).", "r²SCAN single point of a reference in our DFT code (4 atoms): 7 s on 8 vCPUs (Intel Xeon).", "G₀W₀ of the host in our DFT code (6 atoms): 42 s on 16 vCPUs (AMD EPYC).", "G₀W₀ of a doped supercell in our DFT code, 5 runs (67 atoms): 49 to 85 s each on 16 vCPUs (AMD EPYC, Intel Xeon, Intel Xeon 6975P-C)."]}